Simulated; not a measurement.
{"formula": "CaNiGe2", "space_group": "Immm", "property": "optical response and colour of a metal", "method": {"name": "r²SCAN", "program": "dft", "known_error": "In our tests on 21 metals, its reflectance near 633 nm missed the measured one by 4 percentage points in the median, but by 19 to 28 in copper, TiN and AuAl₂, and in an earlier test by 38 in VN."}, "notes": ["The spectrum is that of independent particles, without local fields or spin–orbit coupling. The free electrons' damping isn't calculated, but taken as 0.1 eV. The transitions between bands are smeared by 0.1 eV, and their lifetimes, which would smooth peaks and dips, are left out.", "A reflectance is a flat surface's at normal incidence, and the colour is that of its mirror reflection in daylight. They and ε are means over polarisations. The film is free-standing and has that mean ε, and the sunlight is AM1.5G. The sphere is far smaller than the wavelength, and a value for a range is a mean over photon energy. The dip is the lowest clear local minimum from 390 to 750 nm, and its place is only rough.", "The lowest plasmon is taken as the first energy at which ε₁ rises through zero with an ε₂ under 2, or under 5 if that zero is sharp. The strongest peak of energy loss can lie far higher. Over 8 eV ε₁ often grazes zero, so the plasmon can be many eV wide, and another zero could have counted. Its energy hasn't been tested against measurement."], "values": {"unscreened_plasma_energy_of_free_electrons_eV": 3.47, "least_unscreened_plasma_energy_over_polarisations_eV": 2.18, "polarisation_of_plasmon_and_onset": "along a", "lowest_plasmon_eV": 15.61, "interband_onset_eV": null, "reflectance_percent": {"450 nm": 43, "550 nm": 46, "633 nm": 53, "650 nm": 53}, "permittivity_at_633_nm": {"ε1": -1.9, "ε2": 16}, "dip_in_reflectance": {"wavelength_nm": 460, "reflectance_percent": 42}, "interband_ε2": {"0.5 eV": 37, "0.75 eV": 35, "1 eV": 38, "1.25 eV": 32, "1.5 eV": 22, "2 eV": 15, "3 eV": 13, "5 eV": 8.4}, "plasmonic_quality_−ε1/ε2_at_633_nm": 0.12, "colour_CIELAB": {"L*": 74, "a*": 3, "b*": 5, "C*": 5}, "sunlight_absorbed_by_an_opaque_piece_percent": 44, "daylight_through_a_10_nm_film_percent": 33, "width_of_hyperbolic_range_eV": 0.0, "absorption_of_a_small_sphere_in_water_um2_per_um3": {"400 to 700 nm": 17, "700 to 1350 nm": 6.0}, "mean_interband_ε2_from_800_to_2500_nm": 33}, "structure": {"cell": {"a": 4.265, "b": 8.58, "c": 15.66}, "sites": [["Ca", "4g", 0, 0.2411, 0], ["Ca", "4i", 0, 0, 0.2048], ["Ni", "8l", 0, 0.2507, 0.3499], ["Ge", "4i", 0, 0, 0.4146], ["Ge", "4j", 0.5, 0, 0.0776], ["Ge", "8l", 0, 0.3445, 0.1937]], "relaxed_in": "r²SCAN", "starting_structure": "a guess, made by putting other elements into another crystal's structure, and relaxing or resizing it with learned potentials"}, "ground_state": {"method": "r²SCAN", "program": "dft", "energy_above_hull_meV_per_atom": 41, "magnetic_order": "none"}, "notes_on_the_results": {"notes": ["The free electrons' plasma energy is 3.47 eV (4.7 along a, 2.2 along b and 3.0 along c). The plasmon is given for light polarised along a, where the crystal conducts best. That polarisation's ε₁ first rises through zero at 1.15 eV, but with an ε₂ of 17 that is too damped to count as a plasmon. The lowest zero that is sharp, or has little loss, is the plasmon at 15.61 eV.", "For light polarised along a, the ε₂ of the transitions between bands is already over 1 at 0.3 eV, the lowest energy that is looked at, so no onset is given. A clear window, in which it stays under 1 just above the plasmon, is looked for only where the plasmon lies under 5 eV.", "At 633 nm, by axis, ε is 1.1 + 14i along a, −1.3 + 18i along b and −5.6 + 16i along c. Depending on the polarisation, it reflects 46% along a, 54% along b and 58% along c, a contrast of 12 points.", "The absorption of a small sphere of it in water has no strong, clear peak between 0.5 and 5 eV, but rises to 63 μm² per μm³ by 5 eV. The sphere's plasmon needs ε₁ near −3.5 and a small ε₂.", "From 3.37 eV to 4.33 eV, ε₁ is negative for one polarisation and positive for another, and that is the widest of several such stretches. But to count as hyperbolic it has to be larger in size than ε₂ in both, and no such range is 0.05 eV wide. Within that stretch it comes nearest at 3.64 eV, where ε is 1.5 + 12i along a, −1.6 + 13i along b and 0.71 + 12i along c.", "The remaining notes are on the crystal's structure and ground state.", "The crystal lies 41 meV per atom above another structure of this formula, one from the Materials Project in space group Cmcm."]}, "run_times": {"this_property": ["r²SCAN single point with independent-particle optics (16 atoms, 225 k-points, 238 bands, k·p interpolation between the k-points): 2.1 min on 16 vCPUs (Intel Xeon)."]}}